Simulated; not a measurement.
{"material": "amorphous SiO₂/largely crystalline HfO₂ with an oxide layer of 50% Rb and 50% Zr", "family": "dipole layers between amorphous silica and largely crystalline hafnia", "design": {"dopant": "Rb", "codopant": "Zr", "share": 50}, "added_cations_1e14_per_cm2": {"Rb": 3.63, "Zr": 3.63}, "method": "Learned potentials made this structure. NEP89 quenched the two films, and PET-MAD relaxed them, and then, with every mass set to 25 u, melted the middle of the stack at 5000 K, held it at 3200 K for 4.5 ps, cooled it to 1400 K in 9 ps and then to 100 K, and relaxed it. r²SCAN at 500 eV (PAW, Γ point, dipole correction) then relaxed it for up to 12 steps, towards 0.12 eV/Å. Atoms tagged 0 stayed where the potentials put them, and those tagged 2 moved as one body. The undoped stacks' and crystalline oxides' values were calculated beforehand in the DFT code, with the same PAW files. A threshold shift is the vacuum step of a blank, which is the same stack with a layer of HfO₂, less this stack's.", "check_against_measurements": "This method missed its check: for six elements, differences between mean shifts were 0.32 V off, where 0.25 was allowed and predicting no change gives 0.44. That supports a large change's direction, and not its size. The other quantities are unchecked. No measured shift was compared for Rb. No measured shift was compared for Zr.", "limits": "There is no silicon channel, gate metal or fixed charge, and the layer was put at the interface by hand. The potentials have no explicit long-range electrostatics. PET-MAD's energies favour large dipoles more than r²SCAN's do, so it probably exaggerates differences between layers. The slab's free faces can set its gap. The melt's height is fixed by an assumed volume for each oxide, which the added thickness mostly repeats.", "note": "This is one small glass. Its step scatters from glass to glass by 0.6 to 1.2 V, depending on the layer, so only the mean of many is a prediction. A state's shares are as the DFT code divides it among the atoms, and another division would give other shares.", "zero_of_the_shifts": "The blank only adds HfO₂ to HfO₂, which should shift nothing, yet its vacuum step lies 0.26 ± 0.05 V from that of the stack with no layer, for an unknown cause. So the zero of these shifts is unsure by about that much, and those from the blank were mostly more negative than the measured ones.", "threshold_shift_of_all_cells_V": {"mean": -1.13, "standard_error": 0.084, "cells": 127, "mean_from_the_stack_with_no_layer": -0.869}, "r2SCAN": {"vacuum_step_hafnia_less_silica_eV": -0.489, "slab_gap_eV": 3.95, "highest_filled_state_shares": {"O": 0.92, "Si": 0.0, "Hf": 0.07, "Zr": 0.01, "Rb": 0.0}, "lowest_empty_state_shares": {"O": 0.66, "Si": 0.3, "Hf": 0.0, "Zr": 0.01, "Rb": 0.03}, "threshold_shift_V": -1.514, "largest_force_left_eV_per_angstrom": 0.113, "dopants": {"Rb": {"effective_coordination_number": 6.79, "oxygen_bond_angstrom": 2.985, "share_of_its_oxygens_on_Si": 0.76, "share_of_its_oxygens_on_Hf": 0.32}, "Zr": {"effective_coordination_number": 5.23, "oxygen_bond_angstrom": 2.083, "share_of_its_oxygens_on_Si": 0.42, "share_of_its_oxygens_on_Hf": 0.58}}, "Si_O_Si_bridges": 42, "oxygens_on_one_Si": 12, "O_O_bonds": 0}, "structure_from_the_learned_potentials": {"cell_angstrom": [10.5, 10.5, 30.0], "elements": "O O Si O Si Si Si O O O O Si O O O O O O O Si O Si O Si O Si Si O O Si O Si O O O O O Si O O Si O Si Si O O Si O O O O Si Si O O O Si O Si O O O O O O O O Si O Si Si O Hf O O Hf O Hf O O Hf O Hf O O O O O Hf Hf O O Hf O O O O Hf O O Hf O O O O O O O Hf Hf O O O O Hf O Hf O Hf Hf O O Hf Hf Hf O O Hf O O Hf O Hf O O O O Hf O Hf O O O O O O Zr O O Rb O O O Rb Zr Rb Zr Rb O O Zr O", "tags": "011100011011011010010101011011011011110001000101111110110001100010011101221111111222212112211211212112111122122121222221122211212222211122112121111111111111111111", "positions_angstrom": [[1.367, 3.552, 9.258], [0.165, 4.489, 11.318], [6.931, 4.819, 9.821], [7.134, 4.601, 13.851], [2.68, 0.043, 7.463], [1.785, 3.06, 7.762], [7.221, 2.867, 6.147], [4.752, 9.749, 13.443], [8.808, 9.095, 11.178], [1.906, 1.447, 7.695], [6.116, 9.478, 11.377], [4.603, 9.75, 11.825], [5.672, 4.278, 8.85], [6.251, 9.306, 18.821], [6.176, 6.801, 13.557], [3.459, 10.0, 8.809], [1.627, 2.136, 11.374], [0.466, 3.497, 6.837], [2.461, 7.602, 8.789], [2.642, 1.456, 12.41], [6.526, 1.433, 5.746], [3.245, 6.543, 17.264], [8.234, 2.994, 7.499], [7.514, 9.954, 10.762], [9.153, 5.465, 6.769], [7.089, 5.762, 12.7], [8.467, 1.571, 13.974], [6.089, 9.77, 6.98], [7.261, 0.478, 13.727], [5.778, 0.217, 14.32], [8.081, 5.749, 9.088], [10.377, 8.697, 11.004], [3.79, 0.646, 11.567], [5.876, 3.805, 6.36], [1.961, 0.511, 13.544], [0.14, 7.105, 11.068], [6.323, 5.527, 11.181], [0.594, 3.118, 10.614], [10.291, 7.312, 8.082], [7.688, 7.738, 7.558], [4.943, 3.433, 7.671], [9.844, 0.737, 13.756], [8.811, 6.591, 7.89], [9.366, 3.856, 6.617], [3.839, 0.305, 6.315], [3.781, 8.561, 10.993], [5.399, 0.698, 6.712], [3.193, 2.748, 13.189], [9.808, 2.191, 10.365], [8.615, 6.053, 12.231], [0.546, 5.894, 13.48], [10.24, 5.879, 12.148], [8.404, 2.365, 11.151], [5.242, 8.067, 8.77], [7.608, 3.503, 10.393], [8.355, 0.002, 16.949], [3.756, 8.474, 9.341], [8.5, 3.417, 5.228], [6.584, 8.789, 8.147], [5.097, 1.682, 14.449], [1.759, 5.891, 17.472], [1.533, 9.385, 7.167], [3.312, 3.668, 7.46], [7.314, 9.8, 9.196], [5.886, 9.881, 15.685], [0.505, 9.265, 9.559], [5.182, 1.82, 7.902], [0.544, 10.19, 13.699], [7.594, 1.009, 11.023], [4.086, 2.984, 14.542], [1.046, 8.33, 8.346], [0.59, 9.329, 12.318], [8.487, 9.686, 23.238], [4.989, 0.621, 24.765], [6.762, 6.866, 16.659], [1.357, 0.363, 19.366], [1.474, 9.448, 21.112], [4.971, 5.626, 19.494], [8.914, 7.972, 17.233], [5.019, 9.572, 21.072], [4.382, 3.198, 17.572], [10.235, 5.554, 22.957], [1.483, 4.434, 23.242], [3.237, 0.298, 22.954], [3.236, 5.545, 22.947], [8.429, 2.244, 15.419], [10.237, 0.303, 22.946], [4.893, 7.035, 20.961], [1.182, 5.313, 19.335], [6.737, 7.021, 24.339], [1.485, 0.62, 24.767], [9.853, 6.427, 19.421], [4.87, 0.389, 19.31], [1.483, 3.062, 24.716], [6.044, 3.986, 18.856], [3.259, 4.328, 19.172], [4.982, 3.063, 24.72], [8.308, 6.206, 18.034], [3.235, 3.019, 22.76], [8.471, 8.855, 20.954], [6.755, 3.094, 20.563], [8.484, 5.873, 24.773], [3.206, 9.726, 19.183], [1.523, 4.26, 21.129], [0.152, 3.688, 18.95], [3.289, 2.778, 15.948], [10.236, 8.276, 22.759], [6.736, 8.274, 22.756], [6.571, 8.247, 20.633], [10.237, 7.024, 24.344], [4.986, 5.872, 24.761], [1.589, 6.949, 20.6], [10.237, 3.027, 22.759], [8.492, 3.979, 21.156], [3.237, 7.018, 24.335], [3.236, 8.271, 22.751], [10.238, 1.77, 24.34], [6.738, 0.302, 22.948], [6.737, 1.768, 24.344], [3.206, 2.93, 20.67], [5.115, 1.779, 20.713], [8.488, 0.62, 24.766], [1.486, 9.685, 23.238], [3.237, 1.768, 24.344], [10.368, 8.152, 20.525], [4.999, 4.338, 21.133], [8.486, 8.315, 24.712], [3.194, 8.211, 20.582], [4.986, 8.313, 24.709], [8.488, 3.062, 24.714], [4.986, 4.43, 23.241], [6.737, 5.549, 22.95], [8.487, 4.437, 23.244], [4.427, 5.35, 17.214], [8.442, 4.452, 17.232], [6.89, 6.582, 19.438], [1.489, 8.314, 24.71], [4.988, 9.684, 23.238], [10.018, 0.843, 20.002], [10.132, 2.697, 20.565], [1.488, 5.872, 24.768], [7.952, 2.234, 19.247], [6.731, 3.023, 22.763], [0.365, 9.033, 18.802], [0.537, 9.362, 15.079], [3.516, 7.575, 16.129], [5.955, 5.482, 15.249], [1.62, 1.771, 20.834], [5.66, 1.512, 17.782], [2.7, 7.404, 13.683], [4.378, 4.562, 14.344], [3.626, 7.082, 18.817], [8.56, 2.634, 12.734], [3.136, 10.28, 16.137], [7.53, 2.614, 17.238], [0.375, 4.007, 15.578], [7.034, 8.95, 16.992], [3.536, 4.888, 11.29], [3.308, 1.768, 18.837], [0.866, 0.676, 17.444], [10.164, 9.697, 16.948], [5.997, 3.575, 16.257]]}, "structure_after_r2SCAN": {"cell_angstrom": [10.5, 10.5, 30.0], "elements": "O O Si O Si Si Si O O O O Si O O O O O O O Si O Si O Si O Si Si O O Si O Si O O O O O Si O O Si O Si Si O O Si O O O O Si Si O O O Si O Si O O O O O O O O Si O Si Si O Hf O O Hf O Hf O O Hf O Hf O O O O O Hf Hf O O Hf O O O O Hf O O Hf O O O O O O O Hf Hf O O O O Hf O Hf O Hf Hf O O Hf Hf Hf O O Hf O O Hf O Hf O O O O Hf O Hf O O O O O O Zr O O Rb O O O Rb Zr Rb Zr Rb O O Zr O", "tags": "011100011011011010010101011011011011110001000101111110110001100010011101221111111222212112211211212112111122122121222221122211212222211122112121111111111111111111", "positions_angstrom": [[1.367, 3.552, 9.258], [0.208, 4.483, 11.323], [6.938, 4.813, 9.814], [7.193, 4.714, 13.816], [2.68, 0.043, 7.463], [1.785, 3.06, 7.762], [7.221, 2.867, 6.147], [4.847, 9.81, 13.428], [8.851, 9.078, 11.174], [1.906, 1.447, 7.695], [6.174, 9.434, 11.372], [4.673, 9.742, 11.815], [5.672, 4.278, 8.85], [6.627, 9.355, 18.694], [6.27, 6.933, 13.465], [3.459, 10.0, 8.809], [1.701, 2.154, 11.363], [0.466, 3.497, 6.837], [2.461, 7.602, 8.789], [2.776, 1.479, 12.341], [6.526, 1.433, 5.746], [3.698, 6.602, 17.114], [8.234, 2.994, 7.499], [7.56, 9.939, 10.757], [9.153, 5.465, 6.769], [7.145, 5.833, 12.648], [8.608, 1.597, 13.912], [6.089, 9.77, 6.98], [7.436, 0.467, 13.665], [5.949, 0.246, 14.265], [8.081, 5.749, 9.088], [10.421, 8.691, 11.006], [3.888, 0.641, 11.482], [5.876, 3.805, 6.36], [2.116, 0.53, 13.478], [0.228, 7.106, 11.08], [6.344, 5.533, 11.161], [0.631, 3.112, 10.623], [10.291, 7.312, 8.082], [7.688, 7.738, 7.558], [4.943, 3.433, 7.671], [10.005, 0.8, 13.666], [8.811, 6.591, 7.89], [9.366, 3.856, 6.617], [3.839, 0.305, 6.315], [3.813, 8.561, 10.994], [5.399, 0.698, 6.712], [3.376, 2.753, 13.104], [9.856, 2.177, 10.354], [8.659, 6.088, 12.121], [0.538, 5.883, 13.495], [10.275, 5.873, 12.136], [8.438, 2.361, 11.109], [5.242, 8.067, 8.77], [7.63, 3.487, 10.344], [8.625, 0.031, 16.808], [3.756, 8.474, 9.341], [8.5, 3.417, 5.228], [6.584, 8.789, 8.147], [5.304, 1.729, 14.354], [2.172, 6.079, 17.296], [1.533, 9.385, 7.167], [3.312, 3.668, 7.46], [7.314, 9.8, 9.196], [6.091, 9.911, 15.626], [0.505, 9.265, 9.559], [5.182, 1.82, 7.902], [0.689, 10.24, 13.639], [7.634, 0.999, 10.995], [4.284, 3.026, 14.449], [1.046, 8.33, 8.346], [0.675, 9.352, 12.278], [8.909, 9.763, 23.117], [5.411, 0.699, 24.644], [7.111, 6.876, 16.582], [1.747, 0.479, 19.259], [1.883, 9.532, 20.978], [5.387, 5.692, 19.364], [9.257, 8.039, 17.112], [5.44, 9.653, 20.948], [4.645, 3.235, 17.44], [10.656, 5.631, 22.836], [1.904, 4.512, 23.121], [3.659, 0.375, 22.833], [3.657, 5.622, 22.826], [8.62, 2.284, 15.338], [10.659, 0.38, 22.825], [5.294, 7.118, 20.811], [1.624, 5.426, 19.174], [7.159, 7.098, 24.218], [1.907, 0.697, 24.646], [10.278, 6.517, 19.273], [5.276, 0.482, 19.184], [1.904, 3.139, 24.595], [6.414, 4.021, 18.724], [3.622, 4.434, 19.069], [5.404, 3.141, 24.599], [8.695, 6.258, 17.917], [3.656, 3.097, 22.639], [8.89, 8.923, 20.821], [7.136, 3.126, 20.441], [8.906, 5.951, 24.652], [3.62, 9.82, 19.04], [1.887, 4.343, 21.0], [0.609, 3.805, 18.796], [3.498, 2.805, 15.861], [10.657, 8.354, 22.638], [7.158, 8.352, 22.635], [6.987, 8.323, 20.503], [10.658, 7.101, 24.224], [5.408, 5.949, 24.64], [2.045, 7.037, 20.435], [10.659, 3.104, 22.638], [8.911, 3.991, 20.978], [3.659, 7.096, 24.214], [3.658, 8.348, 22.63], [10.659, 1.847, 24.219], [7.16, 0.38, 22.828], [7.159, 1.845, 24.223], [3.615, 3.011, 20.564], [5.45, 1.862, 20.612], [8.909, 0.697, 24.645], [1.908, 9.762, 23.117], [3.658, 1.846, 24.223], [10.781, 8.207, 20.415], [5.397, 4.422, 21.006], [8.907, 8.393, 24.591], [3.624, 8.316, 20.447], [5.407, 8.39, 24.588], [8.91, 3.139, 24.593], [5.407, 4.508, 23.12], [7.159, 5.627, 22.829], [8.908, 4.514, 23.123], [4.796, 5.357, 17.146], [8.795, 4.466, 17.214], [7.318, 6.625, 19.35], [1.91, 8.391, 24.59], [5.409, 9.762, 23.117], [10.424, 1.083, 19.818], [10.666, 2.877, 20.494], [1.91, 5.95, 24.647], [8.006, 2.038, 19.099], [7.153, 3.1, 22.642], [0.709, 9.156, 18.724], [0.741, 9.398, 15.005], [4.171, 7.366, 15.814], [6.012, 5.678, 15.188], [2.053, 1.829, 20.793], [5.871, 1.557, 17.563], [2.619, 7.445, 13.712], [4.496, 4.612, 14.252], [4.101, 7.224, 18.609], [8.611, 2.664, 12.678], [3.395, 10.224, 16.042], [7.736, 2.722, 17.144], [0.658, 3.912, 15.556], [7.344, 8.971, 16.853], [3.544, 5.022, 11.412], [3.638, 1.851, 18.766], [1.23, 0.741, 17.32], [10.443, 9.798, 16.901], [6.214, 3.651, 16.123]]}, "run_times": ["melt and quench of 2 cells with the learned potential PET-MAD, 64 runs (162 atoms): 2,123 to 4,220 s each on 4 vCPUs (AMD EPYC, Intel Xeon).", "r²SCAN relaxation, 127 runs (162 atoms): 100 to 1,238 s each on 16 vCPUs (AMD EPYC, Intel Xeon).", "HSE06 single point, 4 runs (162 atoms): 411 to 592 s each on 16 vCPUs (AMD EPYC)."]}